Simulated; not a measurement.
{"formula": "V2O3", "space_group": "C2/c", "property": "phonon spectrum", "method": {"name": "harmonic phonons by finite displacements in r²SCAN+U", "program": "The DFT code for the forces and phonopy 4.13 for the interpolation, with our own scripts for the force constants and sums", "known_error": "In our tests of r²SCAN on magnetic insulators, mostly with a U, the highest optical frequency at Γ, without any longitudinal shift, was typically 1% from the measured one and at worst 35% (17 crystals), and the entropy, which lacks the spins' part, up to 22% too low (4)."}, "notes": ["The force constants are from frozen waves at 16 distinct wavevectors, on a superlattice that is at least 11 Å across.", "The LO–TO splitting is from Born charges and ε∞ found by perturbation theory with PBEsol+U, on the crystal as relaxed in PBEsol+U, with a U of 2.4 eV on V, so the longitudinal modes and the highest frequency are less sure than the rest.", "The optical frequencies at Γ are without the shift of the longitudinal modes.", "The sums over the modes are given whether or not the crystal survives to each temperature, and leave out anharmonicity, thermal expansion and the spins' part.", "An instability between the calculated wavevectors could be missed, as could a weak one to a uniform strain.", "The Debye temperature is that of a Debye spectrum with the same mean frequency, and can lie far from the usual one, which rests on the sound waves.", "The dispersion's lines are in the reciprocal axes of the conventional cell, and run from Γ up to the wave that doubles the primitive cell. A point with * is interpolated, which is least sure for the lowest branches, and can make a real mode imaginary. At ζ = 0 the longitudinal modes have their shift for that direction.", "Wavevectors q are in the reciprocal axes of the conventional cell.", "The remaining notes are on the crystal's structure and ground state.", "In our tests on oxides, the gap in r²SCAN with a U missed measured ones by 0.5 eV on average, and was about as often too wide as too narrow.", "r²SCAN+U can choose the wrong magnetic order, or give one to a crystal that really has none.", "With a U, an order of the d orbitals can distort a crystal far more than it really does."], "caution": "Some of these results are doubtful; see the notes after them.", "structure": {"cell": {"a": 8.631, "b": 5.074, "c": 5.545, "beta": 123.34}, "sites": [["V", "8f", 0.0955, 0.2469, 0.0482], ["O", "4e", 0, 0.0697, 0.25], ["O", "8f", 0.1527, 0.4001, 0.7579]], "relaxed_in": "r²SCAN+U (U = 1 eV on V)", "starting_structure": "a measured one from the Crystallography Open Database"}, "values": {"has_imaginary_modes": false, "highest_frequency_cm-1": 697, "optical_frequencies_at_gamma_cm-1": [221, 233, 257, 269, 285, 291, 292, 334, 338, 342, 345, 346, 372, 416, 425, 457, 457, 459, 470, 490, 512, 554, 562, 573, 596, 614, 651], "highest_longitudinal_frequency_at_gamma_cm-1": 697, "frequencies_at_zone_boundary_cm-1": {"q = (1/2, 1/2, 1/2)": [131, 176, 194, 198, 222, 229, 229, 238, 271, 296, 304, 314, 354, 372, 382, 396, 408, 420, 461, 463, 479, 490, 497, 529, 531, 552, 609, 614, 651, 661], "q = (1, 0, 0)": [152, 163, 177, 207, 219, 229, 229, 259, 260, 298, 330, 334, 343, 360, 382, 398, 402, 410, 446, 465, 482, 485, 500, 528, 544, 555, 581, 616, 636, 672], "q = (1/2, 1/2, 0)": [152, 161, 171, 177, 205, 229, 273, 283, 304, 317, 320, 329, 329, 343, 343, 373, 390, 430, 447, 452, 481, 490, 498, 514, 563, 581, 619, 621, 628, 650], "q = (0, 0, 1/2)": [155, 155, 166, 166, 212, 212, 287, 287, 292, 292, 328, 328, 354, 354, 379, 379, 395, 395, 448, 448, 460, 460, 545, 545, 563, 563, 593, 593, 668, 668], "q = (1, 0, 1/2)": [157, 157, 168, 168, 212, 212, 289, 289, 312, 312, 313, 313, 345, 345, 363, 363, 424, 424, 454, 454, 470, 470, 517, 517, 545, 545, 602, 602, 682, 682]}, "dispersion_cm-1": {"(ζ, 0, 0)": {"ζ = 0": [0, 0, 0, 221, 233, 257, 270, 285, 291, 292, 338, 341, 342, 345, 359, 372, 416, 425, 457, 459, 465, 490, 512, 554, 562, 573, 596, 609, 614, 651], "ζ = 1/2": [91, 100, 184, 198, 232, 235, 248, 273, 284, 304, 319, 339, 345, 366, 368, 370, 389, 444, 449, 458, 482, 483, 512, 527, 552, 576, 578, 600, 650, 666], "ζ = 1": [152, 163, 177, 207, 219, 229, 229, 259, 260, 298, 330, 334, 343, 360, 382, 398, 402, 410, 446, 465, 482, 485, 500, 528, 544, 555, 581, 616, 636, 672]}, "(0, ζ, 0)": {"ζ = 0": [0, 0, 0, 221, 233, 257, 269, 285, 291, 292, 334, 338, 342, 345, 346, 376, 416, 425, 457, 457, 459, 470, 512, 544, 562, 573, 596, 611, 651, 657], "ζ = 1/2": [120, 148, 179, 201, 207, 240, 245, 245, 307, 308, 318, 338, 341, 355, 370, 371, 388, 427, 442, 462, 463, 479, 514, 517, 553, 573, 605, 626, 645, 655], "ζ = 1": [152, 163, 177, 207, 219, 229, 229, 259, 260, 298, 330, 334, 343, 360, 382, 398, 402, 410, 446, 465, 482, 485, 500, 528, 544, 555, 581, 616, 636, 672]}, "(0, 0, ζ)": {"ζ = 0": [0, 0, 0, 221, 233, 257, 269, 285, 291, 292, 338, 341, 342, 345, 372, 375, 416, 425, 457, 457, 459, 490, 512, 513, 554, 573, 596, 614, 651, 664], "ζ = 1/4*": [83, 83, 143, 211, 218, 235, 258, 271, 299, 321, 328, 334, 353, 358, 360, 379, 393, 422, 446, 459, 460, 476, 526, 537, 551, 571, 592, 606, 661, 665], "ζ = 1/2": [155, 155, 166, 166, 212, 212, 287, 287, 292, 292, 328, 328, 354, 354, 379, 379, 395, 395, 448, 448, 460, 460, 545, 545, 563, 563, 593, 593, 668, 668]}}, "density_of_states": {"bin_width_cm-1": 40, "percent_of_modes": [0, 0, 1, 4, 7, 8, 6, 9, 10, 9, 5, 10, 7, 6, 5, 5, 6, 0]}, "mean_frequency_cm-1": 389, "mean_frequency_by_element_cm-1": {"V": 287, "O": 456}, "debye_temperature_of_the_mean_frequency_K": 746, "widest_gap_cm-1": 0, "zero_point_energy_meV_per_atom": 72.3, "vibrational_free_energy_meV_per_atom": {"50 K": 72, "100 K": 72, "200 K": 66, "298 K": 54, "600 K": -19, "1000 K": -170}, "vibrational_entropy_J_per_K_mol_atoms": {"50 K": 0.3, "100 K": 2.2, "200 K": 8.7, "298 K": 15.2, "600 K": 30.0, "1000 K": 42.1}, "isochoric_heat_capacity_J_per_K_mol_atoms": {"50 K": 1.0, "100 K": 5.3, "200 K": 13.8, "298 K": 18.5, "600 K": 23.0, "1000 K": 24.2}, "isochoric_specific_heat_at_298_K_J_per_g_K": 0.617, "mean_on_site_force_constant_N_per_m": {"V": 289, "O": 213}, "rms_displacement_along_one_axis_at_298_K_Å": {"V": 0.058, "O": 0.068}, "rms_displacement_along_one_axis_at_0_K_Å": {"V": 0.037, "O": 0.052}, "rms_displacement_by_axis_at_298_K_Å": {"V": {"a": 0.057, "b": 0.058, "c": 0.056}, "O": {"a": 0.066, "b": 0.067, "c": 0.068}}}, "measured": ["Measured on V2O3 (phase not stated): Debye temperature 585 K (0.4 to 30 K, calorimetric, low-temperature phase range).", "Measured on V2O3 (α-Al2O3 type (trigonal), R-3c): Debye temperature 625.2 K (single crystal, 298 K, from elastic constants, from Hill average moduli, ultrasonic pulse).", "Measured on V2O3 (R-3c): heat capacity 103.2 J/(mol K) (298 K).", "Measured on V2O3 (R-3c): heat capacity 105 J/(mol K) (298.15 K).", "Measured on V2O3 (corundum, R-3c): standard entropy 23.5 cal/(mol K) (298.15 K).", "Measured on V2O3 (R-3c): standard entropy 98 J/(mol K) (298 K).", "Measured on V2O3 (karelianite, R-3c): standard entropy 98.1 J/(mol K)."], "ground_state": {"method": "r²SCAN+U", "program": "dft", "energy_above_hull_meV_per_atom": 0, "magnetic_order": "antiferromagnetic", "kind_of_order_is_decided_in_this_method": false}, "notes_on_the_results": {"notes": ["The zone's boundary is listed only where a wave doubles the cell. The softest mode there has 74% of its kinetic energy on V and 26% on O. V moves furthest.", "The spectrum has no gap wider than 6 cm⁻¹.", "The forces are those of its calculated antiferromagnetic order at 0 K.", "Its d or f orbitals are ordered, and how its modes split depends on which of their states the search found.", "The remaining notes are on the crystal's structure and ground state.", "The crystal's relaxation began in space group R-3c with 10 atoms in the primitive cell, and didn't keep that symmetry.", "The magnetic order is undecided, since the states that were compared may fill their orbitals differently.", "Against the structure on which the magnetic orders were first compared, the lowest one's relaxation strains the crystal by up to 2.5% and shifts atoms by up to 0.07 Å."]}, "run_times": {"this_property": ["r²SCAN+U single point, 41 runs (spin-polarised): from 22 s (20 atoms, 256 k-points) to 2.8 min (40 atoms, 128 k-points) on 16 vCPUs (AMD EPYC), summing to 54 min.", "r²SCAN+U single point, 126 runs (spin-polarised): from 85 s (40 atoms, 128 k-points) to 9.9 min (80 atoms, 64 k-points) on 16 vCPUs, summing to 11 h.", "PBEsol+U single point, 4 runs (20 atoms, spin-polarised): from 6 s (36 k-points, light settings) to 13 s (48 k-points) on 4 vCPUs (AMD EPYC), summing to 36 s.", "PBEsol+U single point, 2 runs (20 atoms, spin-polarised): 12 s (200 k-points) and 16 s (256 k-points) on 16 vCPUs (AMD EPYC).", "PBEsol+U search for the lowest filling of the orbitals, 2 runs (20 atoms, 18 k-points, spin-polarised, light settings): 4 to 36 s each on 4 vCPUs (AMD EPYC).", "PBEsol+U relaxation (20 atoms, 96 k-points, spin-polarised, 9 steps): 16 s on 16 vCPUs (AMD EPYC).", "PBEsol+U single point with band energies, 2 runs (20 atoms, 200 k-points, spin-polarised): 12 s (bands at 33 k-points) and 25 s (bands at 194 k-points) on 16 vCPUs (AMD EPYC).", "PBEsol+U DFPT permittivity and Born charges with their ground state (20 atoms, 120 k-points, 640-point k-mesh for the field's response in a reduced basis, spin-polarised): 7.0 min on 32 vCPUs (AMD EPYC).", "phonopy, phonon spectrum and thermal properties from given force constants (10 atoms): 7 s on 4 vCPUs (AMD EPYC).", "phonopy, phonon density of states from given force constants (10 atoms): 4 s on 4 vCPUs (AMD EPYC).", "phonopy, phonon dispersion from given force constants (10 atoms): 2 s on 4 vCPUs (AMD EPYC).", "Together these used 193 vCPU-hours."]}}